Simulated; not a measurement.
{"material": "amorphous Y₀.₉Al₀.₁O₁.₅ on Ge", "family": "amorphous insulators on silicon, germanium and other cubic channels", "design": {"channel": "Ge", "host": "Y", "guest": "Al", "share": 0.1, "nitrogen": 0}, "what": "one periodic stack of amorphous Y₀.₉Al₀.₁O₁.₅ and Ge(001), with two interfaces", "formula": "Al5Y45Ge88O91", "method": "A stack is periodic, with two abrupt interfaces on Ge(001), and has no native oxide, interlayer, hydrogen or fixed charge. The insulator has just enough extra anions to take the electrons of the faces' cut bonds. The insulator was melted and quenched between the faces by the learned potential PET-MAD, with every mass set to 25 u, under restraints that keep the channel whole, its back bonds free of anions, the anions apart and the film unpolarised. Then r²SCAN relaxed it for up to about eight steps at one k-point, with the channel's inner planes held, and lined up the two sides by the potentials at their atoms. The insulator's edges are medians over 6 cells of the glass alone, which PET-MAD quenched and r²SCAN relaxed. They are from PBE0 with 1/ε∞ of exact exchange, in one snapshot of PET-MAD's zero-point and 300 K vibrations. The channel's edges are HSE06's at r²SCAN's lattice, with the valence edge raised as spin–orbit coupling raises r²SCAN's. The code is our DFT code, but for the channel's lattice and spin–orbit shift and the glass's ε∞, which are VASP's.", "check_against_measurements": {"summary": "This method failed its check, against internal photoemission from one group on 12 channels and photoemission from seven groups on silicon. Between channels, a change in the insulator's conduction edge over the channel's valence edge was 0.68 eV off (root mean square), where 0.5 was allowed and predicting no change gives 0.70. A change of insulator was 0.69 eV off for electrons, against 0.64, and 0.87 for holes, against 0.92. Without silica, both were about twice as far off as predicting no change. Against internal photoemission, the conduction edges of insulators other than silica lay 0.5 eV too low on silicon, on average, and 0.5 eV too high on germanium. Barriers for holes were 0.7 eV too high on average, and Al₂O₃'s and HfO₂'s on silicon 0.9 to 2.3 eV too high. Nine of the alloy channels weren't compared, SiGe among them. The channel's gap, which the barrier for electrons subtracts, is unchecked, as are the density, the permittivity and the bonds.", "properties": {}}, "caveats": ["The potential feels no long-range field, and it sets where the ions near the interface end up, and so the interface's dipole. Melting eight pairs again in r²SCAN moved their mean barriers by up to 0.7 eV, and the standard errors leave that out.", "A stack has a gap if r²SCAN gives it over 0.3 eV at its one k-point. The others are averaged in, and the mean is unsound if they are the majority.", "By our own rule, a cell is partly crystallised if its cations' strongest Bragg peak is over half a perfect crystal's. Glassy ones have 0.15 to 0.4 of it, and some lie between.", "The hybrid's gaps of these glasses can miss those of real films by about 2 eV either way. Silica's is 9.9 eV against a measured 8.9 (Afanas'ev and Stesmans, 2000)."], "this_stack": {"electron_barrier_ev": 2.715, "hole_barrier_ev": 2.511, "r2scan_gap_at_one_k_point_ev": 0.967}, "mean_of_all_stacks": {"electron_barrier_ev": 2.796, "hole_barrier_ev": 2.43, "percent_with_a_gap": 90.0}, "partly_crystallised": false, "strongest_bragg_peak_of_the_cations": 0.222, "mean_atom_of_the_channel_faces": {"bonds_to_insulator_anions": 2.0, "bonds_to_insulator_cations": 0.0, "bonds_along_the_face": 0.0, "share_with_under_four_bonds": 0.0}, "largest_force_left_ev_angstrom": 0.103, "quench_ps": 13.8, "structure_from_learned_potential": {"lattice_angstrom": [[11.361, 0.0, 0.0], [0.0, 11.361, 0.0], [0.0, 0.0, 33.125]], "sites_fractional": [["Ge", 0.9835, 0.9796, 0.4311], ["Ge", 0.2681, 0.264, 0.4228], ["Ge", 0.9954, 0.4946, 0.4364], ["Ge", 0.282, 0.7699, 0.4272], ["Ge", 0.4813, 0.9985, 0.4288], ["Ge", 0.7815, 0.2694, 0.4226], ["Ge", 0.5022, 0.4725, 0.4239], ["Ge", 0.7863, 0.7462, 0.4397], ["Ge", 0.1228, 0.3832, 0.3881], ["Ge", 0.3737, 0.1224, 0.3811], ["Ge", 0.1303, 0.8751, 0.3879], ["Ge", 0.3896, 0.6269, 0.3866], ["Ge", 0.6372, 0.3705, 0.3798], ["Ge", 0.8851, 0.1187, 0.3851], ["Ge", 0.6355, 0.8701, 0.395], ["Ge", 0.8892, 0.6274, 0.3882], ["Ge", 0.0049, 0.2525, 0.3437], ["Ge", 0.2458, 0.9982, 0.3421], ["Ge", 0.0053, 0.7532, 0.344], ["Ge", 0.2526, 0.505, 0.3449], ["Ge", 0.5022, 0.2487, 0.341], ["Ge", 0.7477, 0.9975, 0.3457], ["Ge", 0.511, 0.7554, 0.3452], ["Ge", 0.7581, 0.5083, 0.3429], ["Ge", 0.125, 0.125, 0.3001], ["Ge", 0.375, 0.375, 0.3001], ["Ge", 0.125, 0.625, 0.3001], ["Ge", 0.375, 0.875, 0.3001], ["Ge", 0.625, 0.125, 0.3001], ["Ge", 0.875, 0.375, 0.3001], ["Ge", 0.625, 0.625, 0.3001], ["Ge", 0.875, 0.875, 0.3001], ["Ge", 0.0, 0.0, 0.2572], ["Ge", 0.25, 0.25, 0.2572], ["Ge", 0.0, 0.5, 0.2572], ["Ge", 0.25, 0.75, 0.2572], ["Ge", 0.5, 0.0, 0.2572], ["Ge", 0.75, 0.25, 0.2572], ["Ge", 0.5, 0.5, 0.2572], ["Ge", 0.75, 0.75, 0.2572], ["Ge", 0.125, 0.375, 0.2144], ["Ge", 0.375, 0.125, 0.2144], ["Ge", 0.125, 0.875, 0.2144], ["Ge", 0.375, 0.625, 0.2144], ["Ge", 0.625, 0.375, 0.2144], ["Ge", 0.875, 0.125, 0.2144], ["Ge", 0.625, 0.875, 0.2144], ["Ge", 0.875, 0.625, 0.2144], ["Ge", 0.0, 0.25, 0.1715], ["Ge", 0.25, 0.0, 0.1715], ["Ge", 0.0, 0.75, 0.1715], ["Ge", 0.25, 0.5, 0.1715], ["Ge", 0.5, 0.25, 0.1715], ["Ge", 0.75, 0.0, 0.1715], ["Ge", 0.5, 0.75, 0.1715], ["Ge", 0.75, 0.5, 0.1715], ["Ge", 0.125, 0.125, 0.1286], ["Ge", 0.375, 0.375, 0.1286], ["Ge", 0.125, 0.625, 0.1286], ["Ge", 0.375, 0.875, 0.1286], ["Ge", 0.625, 0.125, 0.1286], ["Ge", 0.875, 0.375, 0.1286], ["Ge", 0.625, 0.625, 0.1286], ["Ge", 0.875, 0.875, 0.1286], ["Ge", 0.0039, 0.9996, 0.0849], ["Ge", 0.2514, 0.2503, 0.081], ["Ge", 0.9983, 0.5027, 0.0822], ["Ge", 0.2545, 0.7481, 0.0847], ["Ge", 0.496, 0.0032, 0.087], ["Ge", 0.7509, 0.2481, 0.0862], ["Ge", 0.501, 0.4967, 0.0832], ["Ge", 0.7542, 0.7453, 0.0838], ["Ge", 0.1217, 0.3774, 0.0369], ["Ge", 0.388, 0.1242, 0.0384], ["Ge", 0.1407, 0.8857, 0.0422], ["Ge", 0.3749, 0.6208, 0.0401], ["Ge", 0.6295, 0.3682, 0.0412], ["Ge", 0.8731, 0.1212, 0.0439], ["Ge", 0.6147, 0.8696, 0.0476], ["Ge", 0.8783, 0.6314, 0.0349], ["Ge", 0.9688, 0.2647, 0.9983], ["Ge", 0.2857, 0.9804, 0.9947], ["Ge", 0.0331, 0.7585, 0.9963], ["Ge", 0.2322, 0.5227, 0.9943], ["Ge", 0.541, 0.218, 0.9944], ["Ge", 0.7307, 0.9974, 0.0066], ["Ge", 0.4905, 0.7638, 0.9994], ["Ge", 0.7548, 0.4819, 0.9951], ["Y", 0.3962, 0.9513, 0.5179], ["O", 0.0319, 0.0358, 0.5595], ["O", 0.2189, 0.0972, 0.8664], ["O", 0.1265, 0.3222, 0.5593], ["O", 0.0345, 0.1317, 0.8041], ["O", 0.7721, 0.2403, 0.9039], ["O", 0.4397, 0.7903, 0.6431], ["O", 0.5567, 0.7344, 0.9526], ["Y", 0.4979, 0.6159, 0.8312], ["O", 0.9257, 0.6099, 0.7963], ["Y", 0.0538, 0.3263, 0.69], ["Y", 0.4868, 0.6103, 0.6722], ["O", 0.7777, 0.1231, 0.8144], ["Y", 0.9636, 0.3741, 0.5889], ["O", 0.0203, 0.3389, 0.7552], ["Y", 0.4066, 0.7751, 0.9042], ["O", 0.9162, 0.5611, 0.605], ["O", 0.8578, 0.8783, 0.7543], ["O", 0.8509, 0.3028, 0.5368], ["O", 0.4008, 0.5746, 0.8875], ["O", 0.1607, 0.6159, 0.7698], ["O", 0.6737, 0.5069, 0.9514], ["Y", 0.1071, 0.6228, 0.6423], ["Y", 0.2961, 0.4965, 0.7409], ["O", 0.6582, 0.6253, 0.7883], ["Y", 0.5324, 0.9602, 0.656], ["O", 0.885, 0.0118, 0.6737], ["Y", 0.5648, 0.1151, 0.7542], ["O", 0.8698, 0.3803, 0.9787], ["O", 0.3928, 0.3595, 0.4338], ["Y", 0.1994, 0.7388, 0.8263], ["O", 0.6103, 0.7452, 0.8681], ["Y", 0.141, 0.6626, 0.5233], ["O", 0.7821, 0.9214, 0.9637], ["O", 0.1531, 0.8224, 0.6386], ["O", 0.7872, 0.3887, 0.7222], ["O", 0.7201, 0.2357, 0.4693], ["O", 0.7004, 0.525, 0.5538], ["O", 0.5249, 0.1482, 0.846], ["O", 0.2797, 0.0733, 0.5434], ["Y", 0.1269, 0.169, 0.5215], ["O", 0.4472, 0.4862, 0.7837], ["O", 0.0642, 0.4771, 0.9265], ["O", 0.7694, 0.9365, 0.8766], ["O", 0.3789, 0.8841, 0.4494], ["O", 0.379, 0.1798, 0.7637], ["O", 0.763, 0.1251, 0.7278], ["O", 0.8653, 0.3972, 0.4413], ["Y", 0.8476, 0.2581, 0.7709], ["O", 0.4899, 0.0788, 0.4745], ["Y", 0.8318, 0.073, 0.9216], ["Y", 0.0701, 0.9797, 0.6793], ["O", 0.0103, 0.8248, 0.9478], ["O", 0.609, 0.4523, 0.8586], ["O", 0.8807, 0.8718, 0.4546], ["Y", 0.0488, 0.6582, 0.9096], ["O", 0.3752, 0.9875, 0.6914], ["O", 0.249, 0.0378, 0.9474], ["Al", 0.084, 0.1645, 0.8541], ["O", 0.7713, 0.847, 0.5674], ["Y", 0.7529, 0.1751, 0.6602], ["Y", 0.1286, 0.9472, 0.9012], ["Y", 0.4226, 0.3112, 0.8127], ["O", 0.1932, 0.0777, 0.6361], ["O", 0.5466, 0.1727, 0.686], ["Y", 0.271, 0.4045, 0.5949], ["Y", 0.742, 0.4471, 0.4974], ["Y", 0.6228, 0.4662, 0.7494], ["O", 0.6189, 0.2926, 0.7808], ["O", 0.7427, 0.052, 0.5331], ["O", 0.6699, 0.6116, 0.6964], ["O", 0.1389, 0.6477, 0.9775], ["O", 0.3837, 0.7685, 0.8326], ["Y", 0.2973, 0.8069, 0.6981], ["Y", 0.1796, 0.9544, 0.5877], ["Y", 0.9945, 0.7116, 0.7459], ["Y", 0.5893, 0.9516, 0.8466], ["O", 0.0788, 0.3156, 0.8651], ["O", 0.2376, 0.3365, 0.7103], ["Al", 0.6685, 0.963, 0.571], ["O", 0.5617, 0.4551, 0.4727], ["O", 0.489, 0.2563, 0.9465], ["Y", 0.6855, 0.2656, 0.8479], ["Y", 0.3892, 0.1323, 0.8989], ["O", 0.4528, 0.7203, 0.7275], ["Y", 0.73, 0.7724, 0.9175], ["O", 0.6496, 0.3539, 0.6404], ["O", 0.4673, 0.5562, 0.608], ["O", 0.8527, 0.3873, 0.8299], ["O", 0.6629, 0.9176, 0.7001], ["O", 0.253, 0.222, 0.473], ["Y", 0.2293, 0.4418, 0.8915], ["Y", 0.1816, 0.2111, 0.767], ["Y", 0.8273, 0.6717, 0.5587], ["O", 0.4627, 0.9557, 0.8949], ["Y", 0.783, 0.5713, 0.8372], ["O", 0.8592, 0.646, 0.8933], ["O", 0.2748, 0.6126, 0.6805], ["O", 0.1365, 0.5775, 0.8553], ["O", 0.0238, 0.5306, 0.4862], ["Y", 0.5095, 0.4437, 0.9182], ["O", 0.3769, 0.3236, 0.8781], ["O", 0.3986, 0.3817, 0.546], ["O", 0.486, 0.4327, 0.7018], ["O", 0.2373, 0.3741, 0.7976], ["O", 0.9828, 0.198, 0.9504], ["O", 0.5244, 0.8993, 0.5632], ["Y", 0.5672, 0.4099, 0.5816], ["Al", 0.7407, 0.2013, 0.5225], ["Y", 0.6255, 0.7796, 0.7471], ["O", 0.6531, 0.112, 0.9791], ["O", 0.9715, 0.5982, 0.6919], ["O", 0.2143, 0.7781, 0.8963], ["O", 0.5827, 0.9379, 0.7814], ["O", 0.0187, 0.0484, 0.4766], ["O", 0.8975, 0.3012, 0.6462], ["O", 0.9822, 0.0706, 0.8804], ["Al", 0.8017, 0.9748, 0.7169], ["O", 0.0565, 0.862, 0.8405], ["Y", 0.8114, 0.503, 0.6712], ["O", 0.313, 0.4673, 0.9538], ["Y", 0.9316, 0.3539, 0.9088], ["Y", 0.908, 0.9779, 0.8221], ["Y", 0.054, 0.4644, 0.8071], ["Y", 0.9088, 0.9374, 0.5259], ["Y", 0.3908, 0.7176, 0.5864], ["O", 0.7726, 0.6567, 0.4829], ["O", 0.2226, 0.694, 0.4667], ["O", 0.1237, 0.848, 0.7248], ["Y", 0.4522, 0.2812, 0.4969], ["O", 0.2223, 0.5985, 0.5812], ["O", 0.1171, 0.1434, 0.7088], ["O", 0.276, 0.8186, 0.545], ["O", 0.6622, 0.0491, 0.6156], ["Al", 0.5184, 0.318, 0.6675], ["O", 0.6114, 0.277, 0.5351], ["O", 0.9894, 0.7632, 0.5377], ["O", 0.3976, 0.299, 0.6345], ["O", 0.1122, 0.4257, 0.6358], ["Y", 0.3071, 0.1659, 0.6793], ["O", 0.3747, 0.8561, 0.978]]}, "structure_after_r2scan": {"lattice_angstrom": [[11.361, 0.0, 0.0], [0.0, 11.361, 0.0], [0.0, 0.0, 33.125]], "sites_fractional": [["Ge", 0.979, 0.9836, 0.4296], ["Ge", 0.2663, 0.2632, 0.4226], ["Ge", 0.9839, 0.4932, 0.4337], ["Ge", 0.2753, 0.7694, 0.4276], ["Ge", 0.4727, 0.9943, 0.431], ["Ge", 0.7682, 0.2709, 0.4227], ["Ge", 0.4955, 0.4739, 0.4247], ["Ge", 0.7802, 0.7543, 0.4369], ["Ge", 0.1204, 0.3818, 0.3887], ["Ge", 0.3721, 0.1209, 0.382], ["Ge", 0.1276, 0.8767, 0.388], ["Ge", 0.3843, 0.6279, 0.3872], ["Ge", 0.63, 0.3743, 0.3797], ["Ge", 0.8772, 0.1218, 0.3853], ["Ge", 0.6281, 0.8731, 0.3952], ["Ge", 0.8835, 0.6307, 0.3872], ["Ge", 0.0024, 0.2516, 0.3437], ["Ge", 0.2453, 0.9978, 0.3416], ["Ge", 0.0045, 0.7532, 0.3431], ["Ge", 0.251, 0.5035, 0.3447], ["Ge", 0.5, 0.2475, 0.3409], ["Ge", 0.7449, 0.9965, 0.3451], ["Ge", 0.5079, 0.754, 0.3449], ["Ge", 0.7563, 0.5072, 0.3422], ["Ge", 0.125, 0.125, 0.3001], ["Ge", 0.375, 0.375, 0.3001], ["Ge", 0.125, 0.625, 0.3001], ["Ge", 0.375, 0.875, 0.3001], ["Ge", 0.625, 0.125, 0.3001], ["Ge", 0.875, 0.375, 0.3001], ["Ge", 0.625, 0.625, 0.3001], ["Ge", 0.875, 0.875, 0.3001], ["Ge", 0.0, 0.0, 0.2572], ["Ge", 0.25, 0.25, 0.2572], ["Ge", 0.0, 0.5, 0.2572], ["Ge", 0.25, 0.75, 0.2572], ["Ge", 0.5, 0.0, 0.2572], ["Ge", 0.75, 0.25, 0.2572], ["Ge", 0.5, 0.5, 0.2572], ["Ge", 0.75, 0.75, 0.2572], ["Ge", 0.125, 0.375, 0.2144], ["Ge", 0.375, 0.125, 0.2144], ["Ge", 0.125, 0.875, 0.2144], ["Ge", 0.375, 0.625, 0.2144], ["Ge", 0.625, 0.375, 0.2144], ["Ge", 0.875, 0.125, 0.2144], ["Ge", 0.625, 0.875, 0.2144], ["Ge", 0.875, 0.625, 0.2144], ["Ge", 0.0, 0.25, 0.1715], ["Ge", 0.25, 0.0, 0.1715], ["Ge", 0.0, 0.75, 0.1715], ["Ge", 0.25, 0.5, 0.1715], ["Ge", 0.5, 0.25, 0.1715], ["Ge", 0.75, 0.0, 0.1715], ["Ge", 0.5, 0.75, 0.1715], ["Ge", 0.75, 0.5, 0.1715], ["Ge", 0.125, 0.125, 0.1286], ["Ge", 0.375, 0.375, 0.1286], ["Ge", 0.125, 0.625, 0.1286], ["Ge", 0.375, 0.875, 0.1286], ["Ge", 0.625, 0.125, 0.1286], ["Ge", 0.875, 0.375, 0.1286], ["Ge", 0.625, 0.625, 0.1286], ["Ge", 0.875, 0.875, 0.1286], ["Ge", 0.0017, 0.0012, 0.0861], ["Ge", 0.2485, 0.2518, 0.0824], ["Ge", 0.9955, 0.5033, 0.0827], ["Ge", 0.2533, 0.7484, 0.0856], ["Ge", 0.4951, 0.0032, 0.0881], ["Ge", 0.7488, 0.2489, 0.0871], ["Ge", 0.4984, 0.498, 0.0846], ["Ge", 0.7531, 0.7454, 0.0849], ["Ge", 0.1168, 0.3757, 0.0381], ["Ge", 0.3826, 0.1245, 0.0409], ["Ge", 0.1353, 0.8839, 0.0443], ["Ge", 0.3704, 0.6186, 0.0408], ["Ge", 0.6239, 0.3684, 0.0433], ["Ge", 0.8691, 0.1203, 0.045], ["Ge", 0.6104, 0.8659, 0.0491], ["Ge", 0.8724, 0.63, 0.0354], ["Ge", 0.9614, 0.2658, 0.0001], ["Ge", 0.2801, 0.9795, 0.999], ["Ge", 0.0296, 0.7546, 0.9995], ["Ge", 0.2251, 0.5203, 0.9959], ["Ge", 0.5334, 0.2195, 0.9976], ["Ge", 0.7236, 0.9974, 0.0096], ["Ge", 0.4833, 0.7629, 0.0009], ["Ge", 0.747, 0.4801, 0.9974], ["Y", 0.3922, 0.9412, 0.5224], ["O", 0.0184, 0.0383, 0.5585], ["O", 0.2143, 0.0925, 0.8729], ["O", 0.1098, 0.3104, 0.5597], ["O", 0.04, 0.1157, 0.8099], ["O", 0.7599, 0.2405, 0.9082], ["O", 0.4221, 0.791, 0.6447], ["O", 0.5445, 0.7335, 0.9535], ["Y", 0.4837, 0.6095, 0.8312], ["O", 0.907, 0.6054, 0.7969], ["Y", 0.0215, 0.3454, 0.6933], ["Y", 0.469, 0.6054, 0.6704], ["O", 0.7736, 0.1257, 0.8195], ["Y", 0.9506, 0.3749, 0.5877], ["O", 0.9833, 0.3276, 0.7602], ["Y", 0.3973, 0.7724, 0.9026], ["O", 0.8929, 0.5652, 0.6076], ["O", 0.8202, 0.8407, 0.7415], ["O", 0.8355, 0.3253, 0.5348], ["O", 0.3885, 0.5726, 0.8892], ["O", 0.1422, 0.6149, 0.7701], ["O", 0.6624, 0.5033, 0.9548], ["Y", 0.0743, 0.6091, 0.6422], ["Y", 0.2803, 0.4966, 0.7421], ["O", 0.6402, 0.6171, 0.7876], ["Y", 0.5089, 0.9653, 0.6458], ["O", 0.8617, 0.0143, 0.6736], ["Y", 0.5153, 0.0714, 0.7412], ["O", 0.8628, 0.3806, 0.9816], ["O", 0.3901, 0.3584, 0.4349], ["Y", 0.1803, 0.7341, 0.8274], ["O", 0.6021, 0.7419, 0.8671], ["Y", 0.1179, 0.6598, 0.5204], ["O", 0.7704, 0.9225, 0.966], ["O", 0.1516, 0.7975, 0.631], ["O", 0.7523, 0.3615, 0.7144], ["O", 0.702, 0.2458, 0.4697], ["O", 0.6857, 0.5418, 0.5517], ["O", 0.5168, 0.1515, 0.8492], ["O", 0.2668, 0.0611, 0.5438], ["Y", 0.1223, 0.1643, 0.5198], ["O", 0.4311, 0.4757, 0.785], ["O", 0.0541, 0.4805, 0.9287], ["O", 0.7582, 0.9423, 0.8799], ["O", 0.3733, 0.8789, 0.4514], ["O", 0.3554, 0.1736, 0.762], ["O", 0.7277, 0.1022, 0.7293], ["O", 0.8553, 0.397, 0.44], ["Y", 0.8029, 0.2407, 0.7669], ["O", 0.4833, 0.07, 0.4774], ["Y", 0.8232, 0.0773, 0.9262], ["Y", 0.0451, 0.9801, 0.6801], ["O", 0.0062, 0.824, 0.9521], ["O", 0.5992, 0.4575, 0.8621], ["O", 0.8748, 0.8776, 0.4528], ["Y", 0.0352, 0.6603, 0.9107], ["O", 0.3772, 0.9923, 0.697], ["O", 0.2427, 0.0365, 0.952], ["Al", 0.0827, 0.1607, 0.8589], ["O", 0.7582, 0.8618, 0.5671], ["Y", 0.733, 0.1829, 0.6639], ["Y", 0.123, 0.9433, 0.9068], ["Y", 0.4086, 0.2985, 0.8125], ["O", 0.1878, 0.0483, 0.6404], ["O", 0.5305, 0.1809, 0.6824], ["Y", 0.2531, 0.398, 0.5936], ["Y", 0.7392, 0.4674, 0.4948], ["Y", 0.6001, 0.4608, 0.7482], ["O", 0.62, 0.3027, 0.7855], ["O", 0.7433, 0.0697, 0.5342], ["O", 0.6511, 0.6048, 0.6963], ["O", 0.1343, 0.6456, 0.9807], ["O", 0.3649, 0.7584, 0.8339], ["Y", 0.2845, 0.8042, 0.697], ["Y", 0.1612, 0.949, 0.586], ["Y", 0.9711, 0.6934, 0.7436], ["Y", 0.5834, 0.9611, 0.8456], ["O", 0.0718, 0.3112, 0.8686], ["O", 0.2043, 0.3414, 0.7134], ["Al", 0.6676, 0.9877, 0.5725], ["O", 0.5551, 0.464, 0.4736], ["O", 0.4798, 0.2565, 0.9499], ["Y", 0.6775, 0.2729, 0.8514], ["Y", 0.3845, 0.1316, 0.902], ["O", 0.4288, 0.703, 0.7277], ["Y", 0.7147, 0.779, 0.9182], ["O", 0.615, 0.379, 0.6374], ["O", 0.4205, 0.5465, 0.6076], ["O", 0.8489, 0.4034, 0.8451], ["O", 0.6242, 0.9145, 0.6958], ["O", 0.2508, 0.2189, 0.4728], ["Y", 0.2183, 0.4409, 0.8924], ["Y", 0.154, 0.2132, 0.7676], ["Y", 0.8114, 0.6846, 0.5608], ["O", 0.4583, 0.9537, 0.8948], ["Y", 0.7655, 0.5793, 0.8407], ["O", 0.8453, 0.6554, 0.8962], ["O", 0.2576, 0.6143, 0.6748], ["O", 0.1196, 0.5746, 0.8566], ["O", 0.0022, 0.5334, 0.4841], ["Y", 0.4979, 0.4434, 0.9198], ["O", 0.3675, 0.3218, 0.8792], ["O", 0.3809, 0.374, 0.5443], ["O", 0.4579, 0.4307, 0.7017], ["O", 0.2181, 0.37, 0.7993], ["O", 0.9747, 0.1985, 0.9529], ["O", 0.5173, 0.9437, 0.571], ["Y", 0.5467, 0.4294, 0.5763], ["Al", 0.7299, 0.2178, 0.5225], ["Y", 0.6123, 0.7673, 0.7445], ["O", 0.645, 0.1136, 0.9837], ["O", 0.9553, 0.5558, 0.6943], ["O", 0.2055, 0.7747, 0.8992], ["O", 0.5651, 0.9247, 0.7811], ["O", 0.0123, 0.0511, 0.4756], ["O", 0.8736, 0.3092, 0.6442], ["O", 0.9771, 0.0697, 0.8857], ["Al", 0.769, 0.9584, 0.7113], ["O", 0.0395, 0.8532, 0.8477], ["Y", 0.7792, 0.4898, 0.6658], ["O", 0.3031, 0.4625, 0.9555], ["Y", 0.9195, 0.3586, 0.9092], ["Y", 0.9036, 0.9836, 0.831], ["Y", 0.0298, 0.4563, 0.8105], ["Y", 0.8962, 0.944, 0.5235], ["Y", 0.3095, 0.7033, 0.5999], ["O", 0.761, 0.6703, 0.4811], ["O", 0.2113, 0.6967, 0.467], ["O", 0.0982, 0.8336, 0.7184], ["Y", 0.4485, 0.2747, 0.4965], ["O", 0.1702, 0.5798, 0.5789], ["O", 0.0917, 0.1433, 0.7083], ["O", 0.2658, 0.81, 0.548], ["O", 0.6637, 0.0618, 0.6188], ["Al", 0.4909, 0.3225, 0.6645], ["O", 0.5974, 0.2784, 0.5385], ["O", 0.9736, 0.7686, 0.5377], ["O", 0.3618, 0.291, 0.6371], ["O", 0.0934, 0.4176, 0.6358], ["Y", 0.2804, 0.1668, 0.6818], ["O", 0.3678, 0.8569, 0.9822]]}, "definitions": "The barrier for holes is the channel's valence edge less the insulator's, and that for electrons is the insulator's conduction edge less the channel's. By our own rule, the glass's valence edge passes over one filled level for every 20 anions, which in oxides usually puts it 0.2 to 0.7 eV under the highest, and with nitrogen can put it further. Its conduction edge passes over up to as many empty levels that are spread over fewer than ten atoms.", "run_times": ["r²SCAN and HSE06 on the channel's crystal in our DFT code (8 atoms): 44 s on 16 vCPUs (Intel Xeon).", "melt, quench and vibrations of the glass with PET-MAD, 6 runs (100 atoms): 1,407 to 1,757 s each on 4 vCPUs (AMD EPYC).", "r²SCAN relaxation of the glass in our DFT code, 6 runs (100 atoms): 154 to 314 s each on 16 vCPUs (AMD EPYC).", "levels of the glass in our DFT code, once with HSE06 and twice with dielectric-dependent PBE0, 6 runs (100 atoms): 286 to 358 s each on 16 vCPUs (AMD EPYC, Intel Xeon).", "melt and quench of the insulator on the channel with PET-MAD, 10 runs (229 atoms): 893 to 1,689 s each on 16 vCPUs (AMD EPYC).", "r²SCAN relaxation of the stack in our DFT code, 10 runs (229 atoms): 256 to 777 s each on 16 vCPUs (AMD EPYC, Intel Xeon)."]}